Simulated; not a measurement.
{"formula": "CaGe(PO4)2", "space_group": "C2/m", "property": "effective masses", "method": {"name": "r²SCAN without spin–orbit coupling or phonons, as the bare bands' conductivity masses, averaged over each edge's carriers at 300 K", "program": "The DFT code and BoltzTraP2 26.3.1", "known_error": "In our tests against HSE06 with spin–orbit coupling, r²SCAN's mean masses were 8% off for the electrons of 12 semiconductors and 13% off for the holes of nine, which were mostly too light."}, "notes": ["A carrier's mass is the harmonic mean over directions.", "The distance to the next band is the least at one k-point, among the states within 0.1 eV of the edge.", "Coordinates of k are in the reciprocal axes of the conventional cell.", "The remaining notes are on the crystal's structure and ground state.", "A measured crystal that otherwise matches it is reported with a distortion to a lower symmetry, which the calculated one lacks.", "The gap in r²SCAN is typically 20 to 30% too narrow, by our tests."], "values": {"electron_mass_mₑ": 0.75, "electron_masses_by_direction_mₑ": {"along b": 0.5, "at 14° from [10−1]": 0.95, "at 20° from [101]": 1.1}, "electron_density_of_states_mass_mₑ": 0.8, "effective_density_of_conduction_states_at_300_K_per_cm3": 1.8e+19, "conduction_bottom_at": "Γ", "distance_to_the_next_conduction_band_eV": 1.95, "hole_mass_mₑ": 2.0, "hole_masses_by_direction_mₑ": {"at 15° from [10−1]": 1.3, "along b": 1.4, "at 9° from [101]": 22}, "hole_density_of_states_mass_mₑ": 3.2, "effective_density_of_valence_states_at_300_K_per_cm3": 1.4e+20, "valence_top_at": "zone-boundary point k = (1, 0, 0)", "distance_to_the_next_valence_band_eV": 0.3}, "structure": {"cell": {"a": 7.742, "b": 5.112, "c": 6.992, "beta": 92.7}, "sites": [["Ca", "2a", 0, 0, 0], ["Ge", "2c", 0, 0, 0.5], ["P", "4i", 0.3635, 0, 0.7167], ["O", "4i", 0.2338, 0, 0.5452], ["O", "4i", 0.2937, 0, 0.913], ["O", "8j", 0.0208, 0.2514, 0.3021]], "relaxed_in": "r²SCAN", "starting_structure": "a calculated one from the Open Quantum Materials Database"}, "ground_state": {"method": "r²SCAN", "program": "dft", "energy_above_hull_meV_per_atom": 0, "magnetic_order": "none"}, "run_times": {"this_property": ["r²SCAN single point with band energies (12 atoms, 75 k-points, bands at 113 k-points): 16 s on 4 vCPUs (AMD EPYC).", "r²SCAN single point with band energies, 4 runs (12 atoms, 75 k-points): from 7 s (bands at 262 k-points) to 18 s (bands at 320 k-points) on 16 vCPUs (AMD EPYC), summing to 44 s.", "BoltzTraP2, band interpolation and Boltzmann transport (12 atoms, 3 bands, 629 irreducible k-points): 7 s on 4 vCPUs (AMD EPYC).", "Together these used 13 vCPU-minutes."]}}